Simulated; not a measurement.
{"formula": "Fe2NiB2", "space_group": "P4/mbm", "property": "Bader charges", "method": {"name": "r²SCAN, with Bader's analysis of the density", "program": "our DFT code", "known_error": "In our tests on over 100 crystals, our DFT code's and VASP's mean charges of an element differed by 0.01 e in the median, and by about 0.3 e at most, in perchlorates, where our DFT code's match a calculation with all the electrons."}, "notes": ["A Bader charge is not an oxidation state: in a salt it's usually smaller, and in an alloy it also counts how the atoms share the space.", "Our own script averages the atoms' charges, and gives any maximum of the density on a bond between two like atoms of a non-metal or metalloid to those atoms.", "Electrons between the atoms, as in an electride, count as an atom's unless the density has a maximum there.", "The remaining notes are on the crystal's structure and ground state.", "r²SCAN puts the magnetic metals Cr, Fe and Co too low in energy beside many of their compounds, so one that has been made can seem unstable, most of all where that element is among its competing phases.", "r²SCAN can give a metal moments that are too large, or that the real one lacks, and can choose the wrong order."], "values": {"mean_charges_e": {"Fe": 0.6, "Ni": -0.08, "B": -0.56}, "mean_basin_volumes_Å3": {"Fe": 8.8, "Ni": 9.9, "B": 7.7}}, "structure": {"cell": {"a": 5.38, "c": 2.972}, "sites": [["Fe", "4g", 0.1738, 0.6738, 0], ["Ni", "2b", 0, 0, 0.5], ["B", "4h", 0.3824, 0.8824, 0.5]], "relaxed_in": "r²SCAN", "starting_structure": "a calculated one from the Alexandria database"}, "ground_state": {"method": "r²SCAN", "program": "our DFT code", "energy_above_hull_meV_per_atom": 40, "magnetic_order": "ferromagnetic"}, "run_times": {"this_property": ["Our DFT code, r²SCAN single point with Bader charges (10 atoms, 1,176 k-points, spin-polarised): 30 s on 16 vCPUs (AMD EPYC)."]}}